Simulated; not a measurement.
{"formula": "TlCr5Se8", "space_group": "C2/m", "property": "an insulator's band gap by Slater's half-occupation idea, a semilocal stand-in for GW", "method": {"name": "the DFT-1/2 method, starting from the crystal as relaxed in r²SCAN", "program": "VASP 6.6.1; Quantum ESPRESSO 7.5 for the free atoms' tabulated potentials", "run_in": "PBEsol-1/2", "in_general": "Ferreira, Marques and Teles's method (2008) adds to PBEsol the change in an atom's potential on losing half an electron, cut off to give the widest gap. It is self-consistent, without spin–orbit coupling. Against Tran and Blaha's measured gaps (2017), ours average 0.3 eV too wide for 32 semiconductors (at worst 1.0), and too narrow for five wide-gap oxides (0.5), seven wide-gap halides (1.0), and copper(I) oxide and halides (0.9). Quantum ESPRESSO's atomic code gives that change in the potential, and VASP the levels. Our own scripts trim the change, add it to the PAW data, choose the shells and radii, and find the band edges.", "caveats": ["The method is poor for magnets. In our tests the gaps of Fe₂O₃, MnO and NiO lay 0.6, 1.6 and 3.3 eV under the measured ones, Cr₂O₃'s wasn't widened, and CoO's and EuO's stayed closed. Both spins have the same correction here, but Doumont, Tran and Blaha (2019) did little better on the first five with one that depends on the spin. It can also err the other way: ferromagnetic GdN got a least direct gap of 1.9 eV, for a measured optical gap of 0.9 (Trodahl et al., 2007).", "Its base functional and its rule for d shells were kept here partly because the alternatives overshot measured gaps further, and this crystal may have been among those compared."]}, "notes": ["The method is poor for magnets. In our tests the gaps of Fe₂O₃, MnO and NiO lay 0.6, 1.6 and 3.3 eV under the measured ones, Cr₂O₃'s wasn't widened, and CoO's and EuO's stayed closed. Both spins have the same correction here, but Doumont, Tran and Blaha (2019) did little better on the first five with one that depends on the spin. It can also err the other way: ferromagnetic GdN got a least direct gap of 1.9 eV, for a measured optical gap of 0.9 (Trodahl et al., 2007)."], "caution": "Some of these results are doubtful; see the notes after them.", "structure": {"cell": {"a": 18.949, "b": 3.665, "c": 9.089, "beta": 105.32}, "sites": [["Tl", "2a", 0, 0, 0], ["Cr", "2d", 0, 0.5, 0.5], ["Cr", "4i", 0.1578, 0, 0.4743], ["Cr", "4i", 0.2044, 0, 0.8343], ["Se", "4i", 0.0761, 0, 0.6515], ["Se", "4i", 0.2619, 0, 0.3441], ["Se", "4i", 0.3299, 0, 0.0109], ["Se", "4i", 0.4164, 0, 0.6775]], "relaxed_in": "r²SCAN", "starting_structure": "a measured one from the Crystallography Open Database"}, "values": {"band_gap_in_PBEsol-1/2_in_eV": 0.37, "excess_of_the_least_direct_gap_over_the_band_gap_in_PBEsol-1/2_in_eV": 0.22}, "notes_on_the_results": {"notes": ["Band gap in PBEsol-1/2, by VASP, on the structure and in the magnetic order that r²SCAN gave: 0.37 eV, indirect, from the zone-boundary point k = (1, 0, −0.5) to a point near k = (0.15, 0.4, 0.41). Both edges belong to the majority spin. The least direct gap within one spin is 0.59 eV, at a point near k = (0, 0.16, 0). It began from free atoms with the ground state's moments, so a shell that has a choice of orbitals may have filled others than the ground state's. Here k is in the reciprocal axes of the conventional cell.", "In plain PBEsol, the valence top's projection on the atoms' orbitals is 53% Cr d and 44% Se p. Half an electron was taken from Se 4p.", "The radii were scanned on a coarser k-mesh, where plain PBEsol gives no gap, and its bands overlap by at least 0.07 eV. With Se 4p's potential cut off at 1.47, 1.72 and 2.01 Å, the gap is 0.31, 0.38 and 0.30 eV, against 0.00 without it, so 1.71 Å was taken, at the peak of a curve through those. With Cr 3d's potential cut off at 2.09, 2.45 and 2.86 Å, the gap is 0.25, 0.32 and 0.38 eV, against 0.38 without it, so it was left out.", "With the correction, the projection is 62% Cr d and 36% Se p at the valence top, and 82% Cr d and 13% Se p at the conduction bottom. Both edges have much Cr d in them. The correction lowers all of a shell's orbitals alike, so the method is unreliable for such a gap.", "Band gap in r²SCAN itself, by our DFT code in the ground state: 0.42 eV, indirect, from the zone-boundary point k = (1, 0, −0.5) to a point near k = (1, 0.47, −0.5).", "Moments within atomic spheres in PBEsol-1/2: Cr 2.84 μB (r²SCAN has 2.93)."], "on_the_method": {"caveats": ["The least direct gap within one spin is 0.59 eV, at a point near k = (0, 0.16, 0). It began from free atoms with the ground state's moments, so a shell that has a choice of orbitals may have filled others than the ground state's.", "With the correction, the projection is 62% Cr d and 36% Se p at the valence top, and 82% Cr d and 13% Se p at the conduction bottom. Both edges have much Cr d in them. The correction lowers all of a shell's orbitals alike, so the method is unreliable for such a gap."]}}, "run_times": {"this_calculation": ["VASP, PBEsol-1/2 ground state and band-edge search, with the coarser runs that choose the correction (14 atoms, 80 k-points, spin-polarised): 61 min on 16 vCPUs (AMD EPYC)."]}}